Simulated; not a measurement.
{"formula": "HfRu", "space_group": "Pm-3m", "property": "relaxed structure and ground state", "method": {"name": "optB86b-vdW", "program": "VASP 6.6.1", "in_general": "The crystal is relaxed with density functional theory in VASP, a plane-wave PAW code, using optB86b-vdW, a nonlocal van der Waals functional, with spin. DFT starts from a learned potential's guess (PET-MAD or PET-OMat) where that lies near the starting structure, and from the starting structure too where the guess goes far. A few collinear magnetic orders are tried wherever a moment survives, and the relaxation keeps the starting symmetry unless such an order lowers it. All this is at 0 K, for perfectly ordered crystals, without zero-point energy, spin–orbit coupling or a Hubbard U. VASP gives the energies, forces and stresses, and our own optimiser moves the atoms and the cell, with the stress corrected for the finite cutoff."}, "structure": {"cell": {"a": 3.222}, "sites": [["Hf", "1a", 0, 0, 0], ["Ru", "1b", 0.5, 0.5, 0.5]], "relaxed_in": "optB86b-vdW", "starting_structure": "a measured one from the Crystallography Open Database", "before_relaxation": {"space_group": "Pm-3m", "cell": {"a": 3.233}, "sites": [["Hf", "1a", 0, 0, 0], ["Ru", "1b", 0.5, 0.5, 0.5]]}}, "values": {"volume_Å3_per_atom": 16.72, "density_g_per_cm3": 13.88, "formation_energy_eV_per_atom": -0.793, "band_gap_eV": 0.0, "magnetic_order": "none"}, "measured": ["Measured at an unlisted temperature: a = 3.233 Å (Moscow university chemistry bulletin 27, 96, 1972; COD 1538250). The relaxed volume is 1.0% smaller."], "notes_on_the_results": {"notes": ["Relaxed HfRu: space group Pm-3m, 2 atoms in the primitive cell, 16.72 Å³ per atom, 13.88 g/cm³", "Neighbours: Hf has 8 Ru at 2.79 Å and 6 Hf at 3.22 Å. Ru has 8 Hf at 2.79 Å and 6 Ru at 3.22 Å.", "Formation energy: −0.793 eV per atom, from hcp Hf (space group P6_3/mmc) and hcp Ru (space group P6_3/mmc).", "Magnetism: no moments. No lower state came from starting with parallel spins.", "Band gap (optB86b-vdW): none, so it is a metal. Its electrons could fill whole bands, but these overlap the next by at least 1.67 eV. The density of states at the Fermi level, averaged over about 0.1 eV, is 0.21 per eV per atom."]}, "run_times": {"this_calculation": ["VASP, optB86b-vdW single point, 3 runs (2 atoms, light settings): from 13 s (1,372 k-points) to 24 s (1,372 k-points, spin-polarised) on 16 vCPUs (AMD EPYC), summing to 52 s.", "The learned potential PET-OMat, finite-difference Hessian to precondition DFT's relaxation, 2 runs (2 atoms): 9 to 10 s each on 4 vCPUs (Intel Xeon).", "VASP, optB86b-vdW relaxation, 2 runs (2 atoms, 3 steps): 39 s (1,372 k-points) and 54 s (3,456 k-points) on 16 vCPUs (AMD EPYC).", "VASP, optB86b-vdW single point with band energies (2 atoms, 1,372 k-points, bands at 140 k-points): 18 s on 16 vCPUs (AMD EPYC).", "Together these used 45 vCPU-minutes."]}}